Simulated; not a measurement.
{"formula": "YCoC", "space_group": "P4/mmm", "property": "optical response and colour of a metal", "method": {"name": "r²SCAN", "program": "dft", "known_error": "In our tests on 21 metals, its reflectance near 633 nm missed the measured one by 4 percentage points in the median, but by 19 to 28 in copper, TiN and AuAl₂, and in an earlier test by 38 in VN."}, "notes": ["The spectrum is that of independent particles, without local fields or spin–orbit coupling. The free electrons' damping isn't calculated, but taken as 0.1 eV. The transitions between bands are smeared by 0.1 eV, and their lifetimes, which would smooth peaks and dips, are left out.", "A reflectance is a flat surface's at normal incidence, and the colour is that of its mirror reflection in daylight. They and ε are means over polarisations. The film is free-standing and has that mean ε, and the sunlight is AM1.5G. The sphere is far smaller than the wavelength, and a value for a range is a mean over photon energy.", "These are the figures of the magnetic order that is given, and can change much with that order. The plasma energy and colour can be far off if the moments are false.", "The lowest plasmon is taken as the first energy at which ε₁ rises through zero with an ε₂ under 2, or under 5 if that zero is sharp. The strongest peak of energy loss can lie far higher. Over 8 eV ε₁ often grazes zero, so the plasmon can be many eV wide, and another zero could have counted. Its energy hasn't been tested against measurement.", "The remaining notes are on the crystal's structure and ground state.", "r²SCAN puts the magnetic metals Cr, Fe and Co too low in energy beside many of their compounds, so one that has been made can seem unstable, most of all where that element is among its competing phases.", "r²SCAN can give a metal moments that are too large, or that the real one lacks, and can choose the wrong order."], "caution": "The crystal's structure or ground state is in some doubt; see the notes after the results.", "values": {"unscreened_plasma_energy_of_free_electrons_eV": 2.35, "least_unscreened_plasma_energy_over_polarisations_eV": 1.8, "polarisation_of_plasmon_and_onset": "across c", "lowest_plasmon_eV": 16.27, "interband_onset_eV": null, "reflectance_percent": {"450 nm": 46, "550 nm": 45, "633 nm": 48, "650 nm": 49}, "permittivity_at_633_nm": {"ε1": -0.18, "ε2": 16}, "interband_ε2": {"0.5 eV": 25, "0.75 eV": 18, "1 eV": 18, "1.25 eV": 25, "1.5 eV": 30, "2 eV": 15, "3 eV": 9.6, "5 eV": 4.5}, "plasmonic_quality_−ε1/ε2_at_633_nm": 0.01, "colour_CIELAB": {"L*": 74, "a*": 0, "b*": 0, "C*": 0}, "sunlight_absorbed_by_an_opaque_piece_percent": 50, "daylight_through_a_10_nm_film_percent": 28, "width_of_hyperbolic_range_eV": 0.0, "absorption_of_a_small_sphere_in_water_um2_per_um3": {"400 to 700 nm": 18, "700 to 1350 nm": 5.7}, "mean_interband_ε2_from_800_to_2500_nm": 22}, "structure": {"cell": {"a": 3.563, "c": 3.624}, "sites": [["Y", "1a", 0, 0, 0], ["Co", "1d", 0.5, 0.5, 0.5], ["C", "1c", 0.5, 0.5, 0]], "relaxed_in": "r²SCAN", "starting_structure": "a calculated one from the Alexandria database"}, "ground_state": {"method": "r²SCAN", "program": "dft", "energy_above_hull_meV_per_atom": 67, "magnetic_order": "antiferromagnetic"}, "notes_on_the_results": {"notes": ["The free electrons' plasma energy is 2.35 eV (2.6 across c and 1.8 along c). The plasmon is given for light polarised across c, where the crystal conducts best. That polarisation's ε₁ first rises through zero at 0.83 eV, but with an ε₂ of 15 that is too damped to count as a plasmon. The lowest zero that is sharp, or has little loss, is the plasmon at 16.27 eV.", "Up to 8 eV, the mean ε₂ of the transitions between bands has a local peak of 31 at 1.4 eV. For light polarised across c, the ε₂ of the transitions between bands is already over 1 at 0.3 eV, the lowest energy that is looked at, so no onset is given. A clear window, in which it stays under 1 just above the plasmon, is looked for only where the plasmon lies under 5 eV.", "At 633 nm, by axis, ε is 2.0 + 11i across c and −4.5 + 24i along c. Depending on the polarisation, it reflects 41% across c and 60% along c, a contrast of 19 points.", "Between 0.5 and 5 eV, a small sphere of it in water absorbs with its most prominent peak at 4.12 eV, where its cross-section for each volume is 73 μm² per μm³ and ε is −3.2 + 3.4i for the polarisation that absorbs most. The sphere's plasmon needs ε₁ near −3.5 and a small ε₂.", "From 2.33 eV to 4.84 eV, ε₁ is negative for one polarisation and positive for another, and that is the widest of several such stretches. But to count as hyperbolic it has to be larger in size than ε₂ in both, and no such range is 0.05 eV wide. Within that stretch it comes nearest at 3.08 eV, where ε is 2.1 + 8.1i across c and −9.1 + 12i along c.", "The remaining notes are on the crystal's structure and ground state.", "The crystal lies 67 meV per atom above another structure of this formula, one from the Materials Project in space group P4_2/mmc."]}, "run_times": {"this_property": ["r²SCAN single point with independent-particle optics (6 atoms, 10×10×10 k-mesh, 82 bands, k·p interpolation between the k-points, spin-polarised): 88 s on 4 vCPUs (Intel Xeon)."]}}